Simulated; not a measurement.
{"title": "Diffusion of Ca through Zr, by vacancies", "series": ["Ca in elemental metals, on the host's site", "Guests in Zr, on the host's site"], "method": "Plane-wave PAW DFT in our DFT code, in a neutral periodic cell of the ideal crystal, of fixed size, at 0 K, with no zero-point energy or spin–orbit coupling. The learned potential PET-MAD-S 1.6 proposed starting structures, and gives none of the values. r²SCAN relaxed them with quicker settings: a 2×2×2 k-mesh, a smearing of 0.2 eV, coarser grids, larger cores for a host's late metals, and plane waves that fade out around 390 eV. r²SCAN's energies are single points at those structures, on a 5×5×4 mesh (interpolated from a coarser one) with that cutoff at 390 eV and a search for lower electronic and magnetic states, and are extrapolated from a smearing of 0.1 eV to none. PBEsol, RPBE and optB86b-vdW gave single points on the coarse mesh, with spin only where r²SCAN has moments and with those structures stretched to each one's own lattice, and take r²SCAN's correction for the mesh.", "search": "The potential found 7 forms and tried 33 paths between them. r²SCAN then made 8 relaxations, screened the saddles that could matter by single points, and made 11 climbing-image elastic bands, from bent starts. No saddle's vibrations were calculated. The search allows one vacancy, within 5.8 Å of the guest, and at most one host atom on a wrong site, so it leaves out clusters of vacancies. This is diffusion through the perfect lattice, while in a real film grain boundaries are often much faster.", "definitions": "The migration barrier is the highest saddle of the lowest path found on which the guest can travel without end, over the defect's lowest form. The pair has to travel as a whole, so the vacancy must also get round the guest, or leave it and come back. A binding energy is positive where the two attract. The activation energies are the highest saddle over the lone guest on its site, with and without the cost of making the vacancy, and hold at low temperature while few guests are paired. But where a vacancy costs less than the binding energy, most guests on these sites are paired in equilibrium, so the one with equilibrium vacancies counts from the pair, and equals the migration barrier. Clusters aren't allowed for. A guest that prefers another sort of site has to pay that difference too. A removed host atom joins the host. A relaxation volume is by how much the defect would swell the crystal at a fixed shape (which the bulk modulus also assumes), and directions are on the conventional cell's three axes.", "known_errors": "Against measurements, the main method's activation energies were 7% off on average (0.23 eV, and at worst 32% too low, for Pt in Pt) for self-diffusion in 9 metals, and 6% off on average (0.22 eV, and at worst 17% too high, for Al in Zr) for 14 solutes in Ni, W, Ti and Zr. Differences between guests in one host were off by 0.28 eV, which is 74% of their mean size, and 10 of the 11 over 0.3 eV had the right sign. That misses our mark for the differences. The barrier wasn't checked apart from the other terms. In tests, a final mesh 1.6 times as dense moved 9 barriers by 0.01 eV on average (0.4% of their size, and 0.03 eV at most), and 21 vacancies' formation energies by 0.03 eV on average (1.4% of their size, and 0.13 eV at most). Cells of twice the size moved 14 barriers by 0.09 eV on average (3.0% of their size, and 0.39 eV at most), and 12 vacancies' formation energies by 0.07 eV on average (2.3% of their size, and 0.29 eV at most). VASP in our DFT code's place moved 7 barriers by 0.01 eV on average (0.3% of their size, and 0.02 eV at most), and 4 vacancies' formation energies by 0.01 eV on average (0.3% of their size, and 0.02 eV at most). The search can miss a lower path or form. Of 53 routes that a test searched again, twice as hard and with other potentials, 4 ended with a saddle or a resting form over 0.1 eV lower, and 2 with one that much higher, by up to 23% of the barrier. Binding energies are less sure in proportion. The denser mesh moved 7 of them by 0.03 eV on average (9% of their size, and 0.06 eV at most), and the larger cells moved 10 by 0.04 eV (10%, and 0.14 eV at most).", "host": {"name": "Zr", "structure": "hexagonal close-packed", "space_group": "P6_3/mmc (194)", "r²SCAN lattice constants, Å": [3.245, 3.245, 5.155], "r²SCAN bulk modulus, GPa": 95, "supercell": "96 sites, at least 12.98 Å from their images"}, "values": {"migration barrier, eV": {"r²SCAN": 0.82, "PBEsol": 0.7, "RPBE": 0.76, "optB86b-vdW": 0.71}, "vacancy's formation energy, eV": {"r²SCAN": 2.29, "PBEsol": 2.18, "RPBE": 2.05, "optB86b-vdW": 2.17}, "activation energy with equilibrium vacancies, eV": {"r²SCAN": 2.85, "PBEsol": 2.62, "RPBE": 2.57, "optB86b-vdW": 2.63}, "binding energy of the lowest pair, eV": {"r²SCAN": 0.26, "PBEsol": 0.26, "RPBE": 0.25, "optB86b-vdW": 0.24}, "activation energy at a fixed concentration of vacancies, eV": {"r²SCAN": 0.56, "PBEsol": 0.44, "RPBE": 0.51, "optB86b-vdW": 0.47}, "r²SCAN binding energy of a pair 5.62 Å apart, partly with the quicker settings, eV": -0.03, "the path's highest hop that moves the guest": {"in which": "the guest moves 2.31 Å", "its top over the lowest pair, eV": {"r²SCAN": 0.23, "PBEsol": 0.18, "RPBE": 0.22, "optB86b-vdW": 0.19}}, "directions": "That barrier is for travel in all three dimensions.", "agreement": "r²SCAN, PBEsol, RPBE and optB86b-vdW put the migration barrier from 0.70 to 0.82 eV, a spread of 15% of r²SCAN's value."}, "rates": {"about": "Each is log₁₀ of a rate in s⁻¹, as ν exp(−E/kT) with that functional's energy. ν is 2 THz, the frequency in a sine-shaped well of the limiting hop's r²SCAN height, length and mass. That leaves out the entropy and the number of equivalent hops, which can add two or more decades, and an error of 0.1 eV is 0.75 decades at 400 °C.", "one pair's passages over the highest saddle": {"100 °C": {"r²SCAN": 1.2, "PBEsol": 2.8, "RPBE": 2.0, "optB86b-vdW": 2.7}, "400 °C": {"r²SCAN": 6.1, "PBEsol": 7.0, "RPBE": 6.6, "optB86b-vdW": 7.0}, "800 °C": {"r²SCAN": 8.4, "PBEsol": 9.0, "RPBE": 8.7, "optB86b-vdW": 9.0}}, "one guest atom's, with equilibrium vacancies": {"100 °C": {"r²SCAN": -26.2, "PBEsol": -23.1, "RPBE": -22.3, "optB86b-vdW": -23.3}, "400 °C": {"r²SCAN": -9.1, "PBEsol": -7.3, "RPBE": -6.9, "optB86b-vdW": -7.4}, "800 °C": {"r²SCAN": -1.1, "PBEsol": -0.0, "RPBE": 0.3, "optB86b-vdW": -0.1}}}, "the lowest form, in r²SCAN": {"form": "The guest is on a site of Zr, 0.44 Å from its centre. Empty site: Zr (2.8 Å from the guest).", "guest's nearest atoms' distances, Å": {"Zr": [3.16, 3.16, 3.21, 3.21, 3.33, 3.33, 3.38, 3.46, 3.46, 3.53, 3.53]}, "guest's moment, μB": 0.0, "relaxation volume, Å³": -2.6, "atoms around the guest (x y z from it, Å)": "Zr -0.21 2.16 2.30; Zr -1.97 -0.90 2.30; Zr 1.48 -2.81 -0.43; Zr 3.18 0.13 -0.44; Zr -1.82 -2.76 -0.39; Zr 1.48 2.96 -0.39; Zr 1.50 -0.86 -2.90; Zr -1.82 2.93 -0.36; Zr -3.44 0.11 -0.36"}, "the highest saddle, in r²SCAN": {"on a hop in which": "an atom of Zr moves 3.08 Å", "that atom's nearest atoms' distances, Å": {"Zr": [2.96, 2.97, 3.0, 3.01, 3.41, 3.51, 3.57, 3.65, 3.75]}, "guest's nearest atoms' distances, Å": {"Zr": [3.19, 3.19, 3.22, 3.26, 3.29, 3.29, 3.38, 3.39, 3.39, 3.41, 3.51, 3.92]}, "guest's moment, μB": 0.0, "relaxation volume, Å³": -3.6, "atoms around the guest (x y z from it, Å)": "Zr 1.23 -1.06 2.75; Zr 1.34 2.90 0.03; Zr 1.42 -1.08 -2.68; Zr 1.46 -2.91 -0.01; Zr -0.30 1.93 -2.64; Zr -0.36 1.95 2.62; Zr -1.93 -0.97 -2.60; Zr -1.99 -0.94 2.58; Zr -1.92 2.80 0.00; Zr -1.86 -2.86 -0.01"}, "path": {"about": "Energies here are r²SCAN's with the quicker settings, over form A, which is the lowest with the final ones. These hops can be repeated without end, and each round advances the guest by 2.58 Å along [0 0 1] on average.", "forms": {"A": {"energy, eV": 0.0, "form": "The guest is on a site of Zr, 0.44 Å from its centre. Empty site: Zr (2.8 Å from the guest)."}, "B": {"energy, eV": 0.32, "form": "The guest is on a site of Zr, 0.02 Å from its centre. Empty site: Zr (5.6 Å from the guest)."}, "C": {"energy, eV": 0.11, "form": "The guest is on a site of Zr, 0.3 Å from its centre. Empty site: Zr (2.9 Å from the guest)."}}, "hops": [{"from": "A", "to": "B", "in which": "an atom of Zr moves 3.12 Å", "top, eV": 0.72}, {"from": "B", "to": "C", "in which": "an atom of Zr moves 3.08 Å", "top, eV": 0.82}, {"from": "C", "to": "B", "in which": "an atom of Zr moves 3.08 Å", "top, eV": 0.82}, {"from": "B", "to": "A", "in which": "an atom of Zr moves 3.12 Å", "top, eV": 0.72}, {"from": "A", "to": "A", "in which": "the guest moves 2.31 Å", "top, eV": 0.21}]}, "run_times": ["r²SCAN relaxation of the perfect supercell, in our DFT code (96 atoms): 91 s on 16 vCPUs (AMD EPYC).", "r²SCAN single points at the full cutoff, on the fine mesh with a search for lower electronic states, and on the coarse mesh, in our DFT code, 2 runs (95 to 96 atoms): 557 to 639 s each on 16 vCPUs (AMD EPYC).", "single points in PBEsol, RPBE, optB86b-vdW, in our DFT code, 2 runs (95 to 96 atoms): 147 to 154 s each on 8 vCPUs (AMD EPYC).", "relaxations of a reference crystal or molecule in each functional, in our DFT code, 4 runs (2 to 4 atoms): 6 to 15 s each on 8 vCPUs (AMD EPYC, Intel Xeon 6975P-C).", "a search for forms and paths with the learned potential PET-MAD-S 1.6, which only proposes structures (95 atoms): 211 s on 8 vCPUs (AMD EPYC).", "a stretch of the search for the lowest path, which is many r²SCAN relaxations and elastic bands, in our DFT code (95 atoms): 282 s on one H100.", "r²SCAN single points at the full cutoff, on the fine mesh with a search for lower electronic states, and on the coarse mesh, in our DFT code, 7 runs (95 to 96 atoms): 39 to 69 s each on one H100.", "single points in PBEsol, RPBE, optB86b-vdW, in our DFT code, 2 runs (95 to 96 atoms): 11 to 126 s each on one H100.", "a search for single sites' forms with the learned potential PET-MAD-S 1.6, which only proposes structures, 2 runs (95 to 96 atoms): 49 to 129 s each on 4 vCPUs (AMD EPYC).", "r²SCAN relaxations of one site, in our DFT code, 2 runs (95 to 96 atoms): 86 to 130 s each on 8 vCPUs (AMD EPYC, AMD EPYC 9755)."]}